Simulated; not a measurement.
{"formula": "BeCdSn2As4", "space_group": "I-42m", "property": "surface energy and band edges", "of": {"face": "(1 1 4)", "terminations": ["As, with BeCdAs at 0.25 Å beneath it as cut", "2 As, with 2 Sn at 0.13 Å beneath it as cut"]}, "method": {"name": "r²SCAN+rVV10 on a slab", "program": "dft"}, "notes": ["The cut breaks 3.6 Be–As (2.26 Å), 3.6 Cd–As (2.62 Å) and 2.4 Sn–As (2.62 Å) bonds per nm², for the two new faces together.", "The slab's two sides differ, so its energy and stress are their means, and any pair of numbers is in the order of the terminations.", "The slab is bare and stoichiometric. A learned potential (PET-OMat) chose its cut.", "The values leave out spin–orbit coupling.", "The remaining notes are on the crystal's structure and ground state.", "With spin–orbit coupling a gap in r²SCAN+rVV10 is usually too narrow, so it needn't be nearer the real one than the gap without."], "caution": "Some of these results are doubtful; see the notes after them.", "values": {"mean_surface_energy_J_per_m2": null, "ionisation_energy_eV": null, "electron_affinity_eV": null}, "structure": {"cell": {"a": 5.879, "c": 11.437}, "sites": [["Be", "2a", 0, 0, 0], ["Cd", "2b", 0, 0, 0.5], ["Sn", "4d", 0, 0.5, 0.25], ["As", "8i", 0.2242, 0.2242, 0.1113]], "relaxed_in": "r²SCAN+rVV10", "starting_structure": "a calculated one from the Alexandria database", "slab": {"atoms": 64, "thickness_A": 18.8, "surface_cell": {"a": 8.31, "b": 10.91, "gamma": 67.6}}}, "ground_state": {"method": "r²SCAN+rVV10", "program": "dft", "energy_above_hull_meV_per_atom": 10, "magnetic_order": "none"}, "notes_on_the_results": {"notes": ["As cut, the slab has an electric field inside, from a polar cut or from charge that passes between its sides, and it wasn't relaxed. Another termination of this face needn't have one. Such a field tilts a slab's levels, and makes its energy depend on its thickness. So its figures are unreliable, and none is given as a value.", "The remaining notes are on the crystal's structure and ground state.", "In r²SCAN+rVV10, a gap as narrow as this crystal's is often half the real one, or less."], "on_the_method": {"known_error": "None applies, since it gives no value."}}, "run_times": {"this_property": ["The learned potential PET-OMat, first guess at the structure, which DFT may not use (8 atoms): 9 s on 4 vCPUs (Intel Xeon).", "The learned potential PET-OMat, screening and relaxations of candidate slabs, 4 runs (at most 128 atoms): from 47 s (1 face) to 5.8 min (13 faces) on 16 vCPUs, summing to 8.8 min.", "r²SCAN+rVV10 single point, 36 runs: from 15 s (48 atoms, 4 k-points, cell with vacuum) to 7.8 min (128 atoms, 21 k-points, cell with vacuum) on 16 vCPUs (AMD EPYC), summing to 63 min.", "r²SCAN+rVV10 single point, 5 runs: from 18 s (8 atoms, 144 k-points) to 59 s (16 atoms, 120 k-points) on 4 vCPUs (AMD EPYC), summing to 3.0 min.", "r²SCAN+rVV10 single point, 3 runs: from 24 s (8 atoms, 150 k-points) to 59 s (8 atoms, 1,372 k-points) on 4 vCPUs, summing to 1.8 min.", "r²SCAN+rVV10 relaxation in a fixed cell, 11 runs (cell with vacuum): from 28 s (24 atoms, 16 k-points, 6 steps) to 6.2 min (80 atoms, 18 k-points, 7 steps) on 16 vCPUs (AMD EPYC), summing to 27 min.", "r²SCAN+rVV10 single point with band energies (64 atoms, 16 k-points, bands at 16 k-points, cell with vacuum): 2.3 min on 16 vCPUs (AMD EPYC).", "r²SCAN+rVV10 single point with band energies, 2 runs (8 atoms, bands at 1 k-point): 7 s (75 k-points) and 9 s (5×5×5 k-mesh) on 4 vCPUs (AMD EPYC).", "HSE06 single point with band energies (8 atoms, 75 k-points, bands at 1 k-point): 32 s on 16 vCPUs (AMD EPYC).", "HSE06 single point, 4 runs (cell with vacuum): from 57 s (24 atoms, 9 k-points) to 5.3 min (48 atoms, 6 k-points) on 16 vCPUs (AMD EPYC), summing to 13 min.", "Together these used 31 vCPU-hours.", "These runs were for 8 cuts of its faces together."]}}